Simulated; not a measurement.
{"series": "The dislocations of V, each in its lowest form found", "what_changes": "the dislocation", "about": "These values are gathered from the members' own records, and the series may have further members that aren't given here. A pair of members is compared in the methods that have both. The methods disagree on it if two put it in opposite orders, each by more than any stated margin, and it's otherwise too close to tell if one is within that margin. Signs are counted likewise. A percentage is null where the mean size is within the margin. Agreement between methods doesn't show that they're right.", "quantities": [{"quantity": "the excess energy in that array, in eV for each Å of line", "methods_and_checks": ["Plane-wave PAW DFT, on periodic arrays of dislocations 1 to 4 nm apart. PBEsol relaxed the structures, or RPBE those of Fe, Co and Ni, and the other methods are single points. Three cores were compared with electron micrographs, within a check that failed on semiconductors. r²SCAN makes Al's Lomer core compact, as seen. In PBEsol, Ti's prismatic edge is 7% too narrow, and the partials of Al's 60° dislocation are 24% too far apart (18–36% by other fits, with 30% allowed). Energies, bond lengths and all other cores, including every bcc one, are unchecked."], "members": [{"member": "1/2⟨111⟩ screw dislocation", "PBEsol": 0.378, "RPBE": 0.376}, {"member": "1/2⟨111⟩ 71° mixed dislocation", "PBEsol": 0.554, "RPBE": 0.555}, {"member": "1/2⟨111⟩ edge dislocation", "PBEsol": 0.545, "RPBE": 0.556}, {"member": "⟨100⟩ edge dislocation", "PBEsol": 1.133, "RPBE": 1.052}], "agreement": {"margin": 0.005, "RPBE against PBEsol": {"on_each_member's_sign": {"agree": 4, "disagree": 0}, "on_each_pair's_order": {"agree": 5, "disagree": 0, "too_close_to_tell": 1}, "mean_difference": -0.0177, "mean_absolute_difference_as_percent_of_the_mean_size": 3.6, "mean_absolute_difference_in_changes_between_members_as_percent_of_their_mean_size": 12.3}}}]}